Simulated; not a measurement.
{"formula": "KCeP2S6", "space_group": "P2_1/c", "property": "magnetic ground state among collinear orders", "method": {"name": "r²SCAN", "program": "dft", "known_error": "On compounds of Ce, Yb and the actinides in our tests, it told rightly whether a magnet has a net moment or is an antiferromagnet in 29 of 41, and gave moments to 30 of 43 that have no magnetic order. Its competing phases and elements may have used any of our builds. Put on one zero, their energies agreed within 0.13 meV per atom in nine of ten, but about one magnetic run in fifty ended in another state."}, "notes": ["The moments are spins alone, and a site's is that within a sphere whose radius is about 0.4 of its atom's shortest bond.", "r²SCAN leaves the 4f electron of trivalent Ce at the Fermi level, which can make an insulator a metal. A partly filled 4f shell has several states in r²SCAN, and a calculation can end in one that is up to 0.1 eV per atom above the lowest.", "The moment on Ce is the spin alone, without the orbital moment, which opposes the spin and is usually larger."], "caution": "Some of these results are doubtful; see the notes after them.", "structure": {"cell": {"a": 12.091, "b": 7.566, "c": 11.389, "beta": 109.59}, "sites": [["K", "4e", 0.1283, 0.0943, 0.3732], ["Ce", "4e", 0.3511, 0.6074, 0.5967], ["P", "4e", 0.2107, 0.6184, 0.267], ["P", "4e", 0.33, 0.1001, 0.7554], ["S", "4e", 0.1151, 0.5236, 0.3658], ["S", "4e", 0.1317, 0.7029, 0.0908], ["S", "4e", 0.228, 0.2132, 0.1446], ["S", "4e", 0.3236, 0.6918, 0.8622], ["S", "4e", 0.4107, 0.1833, 0.9332], ["S", "4e", 0.447, 0.5199, 0.1868]], "relaxed_in": "r²SCAN", "starting_structure": "a calculated one from the Open Quantum Materials Database"}, "values": {"magnetic_order": "ferromagnetic", "kind_of_order_is_decided_in_this_method": false, "net_moment_μB_per_formula_unit": 1.0, "magnetisation_T": 0.047, "site_moments_μB": {"Ce": 1.0}, "list_of_orders": [{"order": "spins opposed in none of the Ce–Ce pairs at 5.08 Å, none at 5.57 Å, none at 6.09 Å and all at 8.19 Å", "energy_meV_per_magnetic_atom": -0.7}, {"order": "spins opposed in none of the Ce–Ce pairs at 5.08 Å, all at 5.57 Å, all at 6.09 Å and none at 8.19 Å", "energy_meV_per_magnetic_atom": -0.7}, {"order": "spins opposed in none of the Ce–Ce pairs at 5.08 Å, half at 5.57 Å, half at 6.09 Å and none at 8.19 Å", "energy_meV_per_magnetic_atom": -0.7}, {"order": "spins opposed in none of the Ce–Ce pairs at 5.08 Å, half at 5.57 Å, half at 6.09 Å and all at 8.19 Å", "energy_meV_per_magnetic_atom": -0.6}, {"order": "parallel spins", "energy_meV_per_magnetic_atom": 0}]}, "ground_state": {"method": "r²SCAN", "program": "dft", "energy_above_hull_meV_per_atom": 0}, "notes_on_the_results": {"notes": ["By their coarse meshes of k-points, the list's energies can be several meV off.", "The lowest orders that were compared lie within 1 meV per magnetic atom of each other, so in this method the crystal would order only below about 10 K, if at all, unless other pairs of spins couple more strongly.", "The magnetic order is undecided, since the lowest states are too close to rank with confidence. One of them has opposed spins and no net moment, and the values are for another. The pairs that S bridges at over 140° are Ce–S–Ce at 6.09 Å (158°).", "This is the lowest state found from 14 collinear starts. The list's distances and energies, per Ce, are from rougher runs with fewer k-points, on the structure relaxed from parallel spins. The differences below zero are too small for those runs to tell, and the lowest had no final run. In the rougher runs, an opposed order at +0.8 meV per Ce has a gap in r²SCAN that is 0.05 eV wider than parallel spins'. The list leaves out further states, from −0.5 up.", "Beside the open 4f shell of trivalent Ce, the gap in r²SCAN usually opens at the 4f levels, and one of this size was typically a third of HSE06's in our tests."]}}